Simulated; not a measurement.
{"formula": "HfTaB4", "space_group": "Immm", "property": "relaxed structure and formation energy", "method": {"name": "r²SCAN", "program": "dft", "known_error": "On alloys and other crystals with few anions or none in our tests, it missed measured formation enthalpies by 0.05 eV per atom and volumes by 1.5% on average. Its competing phases and elements may have used any of our builds. Put on one zero, their energies agreed within 0.13 meV per atom in nine of ten, but about one magnetic run in fifty ended in another state."}, "notes": ["A learned potential took the relaxation's first steps, and DFT finished it. No distortion of lower symmetry was looked for, except any that an order of spins or orbitals brings, so the crystal may be unstable against one.", "The values with spin–orbit coupling rest on a further run, with no atom moved. All the others leave it out.", "The hull is built from a list of measured and predicted phases of these elements, in the same method. Most of those were relaxed by a learned potential and then loosely by DFT, which in a few left the potential's cell as it was.", "In our tests the cohesive energies of 22 transition metals missed by 0.4 eV per atom on average, and a compound carries its elements' errors in proportion.", "The states at the Fermi level are averaged over about 0.1 eV.", "The formation energy is relative to hcp Hf, bcc Ta and α-rhombohedral B."], "values": {"formation_energy_eV_per_atom": -0.884, "energy_above_hull_meV_per_atom": 23, "cohesive_energy_eV_per_atom": 7.4, "band_gap_eV": 0.0, "states_at_fermi_level_per_eV_per_atom": 0.21, "unenhanced_sommerfeld_coefficient_mJ_per_K2_per_mol_of_atoms": 0.5, "density_g_per_cm3": 11.79, "volume_Å3_per_atom": 9.46, "magnetic_order": "none", "formation_energy_with_spin_orbit_eV_per_atom": -0.881, "band_gap_with_spin_orbit_eV": 0.0, "states_at_fermi_level_with_spin_orbit_per_eV_per_atom": 0.22, "dimensions_of_bonding": 3, "is_polar": false, "nearest_neighbours_Å": {"B–B": 1.79, "Hf–B": 2.47, "Ta–B": 2.47}, "neighbours": {"Hf": "12 B at 2.47 Å, 6 Ta (4 at 3.11 and 2 at 3.38 Å) and 2 Hf at 3.12 Å", "Ta": "12 B at 2.47 Å, 6 Hf (4 at 3.11 and 2 at 3.38 Å) and 2 Ta at 3.12 Å", "B": "3 B (1 at 1.79 and 2 at 1.80 Å), 3 Hf at 2.47 Å and 3 Ta at 2.47 Å"}, "lowest_mixture_of_other_formulas": [{"formula": "HfB2", "space_group": "P6/mmm", "share_of_atoms": 0.5, "formation_energy_eV_per_atom": -1.07, "structure_is_from": "the Materials Project"}, {"formula": "Ta5B12", "space_group": "R-3m", "share_of_atoms": 0.354, "formation_energy_eV_per_atom": -0.711, "structure_is_from": "our own calculations"}, {"formula": "Ta3B4", "space_group": "Immm", "share_of_atoms": 0.146, "formation_energy_eV_per_atom": -0.827, "structure_is_from": "the Materials Project"}], "energy_above_that_mixture_meV_per_atom": 23}, "structure": {"cell": {"a": 3.116, "b": 5.385, "c": 6.763}, "sites": [["Hf", "2a", 0, 0, 0], ["Ta", "2c", 0.5, 0.5, 0], ["B", "8l", 0, 0.3337, 0.2498]], "relaxed_in": "r²SCAN", "before_relaxation": {"source": "a calculated one from the Open Quantum Materials Database", "space_group": "Immm", "cell": {"a": 3.122, "b": 5.398, "c": 6.786}, "sites": [["Hf", "2a", 0, 0, 0], ["Ta", "2c", 0.5, 0.5, 0], ["B", "8l", 0, 0.3337, 0.2498]]}}, "notes_on_the_results": {"notes": ["Another structure of this formula, one from the Materials Project in space group P6/mmm, lies 2 meV per atom below the crystal, which counts as a tie, and has nearly the same volume.", "The relaxed crystal is itself among the listed phases, one built by analogy with a form of HfNbB₄.", "No lower state came from starting with parallel spins."]}, "run_times": {"relaxation_and_ground_state": ["The learned potential PET-MAD, first guess at the structure, which DFT may not use (6 atoms): 12 s on 4 vCPUs (Intel Xeon).", "r²SCAN single point, 5 runs (6 atoms): from 5 s (192 k-points, spin-polarised) to 9 s (1,728 k-points) on 4 vCPUs (AMD EPYC), summing to 34 s.", "r²SCAN relaxation (6 atoms, 720 k-points, 5 steps): 10 s on 4 vCPUs (AMD EPYC).", "r²SCAN relaxation (6 atoms, 1,728 k-points, 4 steps): 9 s on 16 vCPUs (AMD EPYC).", "r²SCAN single point with band energies (6 atoms, 864 k-points, bands at 573 k-points): 8 s on 16 vCPUs (AMD EPYC).", "r²SCAN single point with density of states (6 atoms, 360 k-points, 2,880-point k-mesh for the density of states): 13 s on 4 vCPUs (AMD EPYC).", "r²SCAN+SOC single point with density of states (6 atoms, 360 k-points, 2,880-point k-mesh for the density of states): 13 s on 16 vCPUs (AMD EPYC).", "Together these used 13 vCPU-minutes."]}}